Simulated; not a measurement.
{"material": "Mo₃Ga on c-BN(110)", "family": "contacts to nitride semiconductors", "design": {"semiconductor": "c-BN", "face": "(110)", "contact": "Mo3Ga"}, "name": "Mo₃Ga on c-BN(110)", "semiconductor": "c-BN", "semiconductor_face": "(110)", "contact": "Mo3Ga", "contact_structure": "relaxed from COD 4003990", "contact_space_group": "Pm-3n", "spin": "none, so any magnetic order is left out", "terminating_element": null, "segregated_element": null, "method": "Periodic cells of alternating semiconductor and contact, each with two interfaces and its own orientation of the contact, which takes the strain. The learned potential PET-MAD chose each cell's endings and arrangement. Our DFT code then relaxed all but the semiconductor's middle in r²SCAN (PAW, 480 eV). A barrier joins r²SCAN's Fermi level to the bulk's HSE06 band edges through the electrostatic potential in that middle, with spin–orbit coupling in the valence edge. It and the interface energy are means of the cell's two interfaces. The interface energy is against the bulk semiconductor and the strained contact, whose strain energy is the learned potential's, at the chemical potentials given, which are in the middle of any range that is left free, and against the pure element for any added atoms. That with no reservoir has each cell at the potentials that favour it least, of those that the two crystals allow. A relaxation has settled once its forces are under 0.12 eV/Å and the next step promises under 0.03 eV, or once they are under 0.35 eV/Å and two steps have gained under 0.03 eV.", "check_against_measurements": {"summary": "This method failed its comparison with measurements on such contacts. Against published electron barriers of 13 contacts on GaN and AlN, it was 1.16 eV off (root mean square), though studies of n-type and p-type layers differ by more than that among themselves. Within one study, the difference between two contacts was 1.00 eV off, which is worse than the 0.42 eV of predicting none. AlGaN₂, BN, most compounds and interface energies are unchecked. That comparison came before the search was made to favour stoichiometric faces, and a rerun of most of its cases was still worse than predicting none. The calculated gaps of GaN and AlN are 3.15 and 5.61 eV, against a measured 3.43 (Liu et al., MRS Proceedings) and 6.02 (Physical Review B 82, 075208, 2010). So these values are this method's, and aren't known to be a real contact's.", "properties": {}}, "notes": ["with one cell, the barrier is that of the arrangement found, and another search could give a different one", "every interface is clean and at 0 K; the search lets the outer 3 to 4 Å of each crystal mix, which for a reactive metal can take up most or all of the contact, as that may be only 11 Å thick", "the search is short and can miss the lowest arrangement, and the barriers have no image lowering or band bending", "the k-mesh is shifted to leave out the zone's centre, so states at a band's very edge aren't sampled; a negative barrier means that the Fermi level lies in the band, and its size is rough", "VASP supplied the band edges' small steps from the k-mesh to the true extrema, and the spin–orbit shift", "in choosing the cells, any more or less N than a stoichiometric face has was priced at whichever end of the semiconductor's range of chemical potentials favours it least"], "electron_barrier_eV": 3.36, "hole_barrier_eV": 2.42, "hse06_band_gap_eV": 5.78, "interface_energy_J_per_m2": 4.24, "interface_energy_with_no_reservoir_J_per_m2": 4.29, "values_are": "means over the cells", "cells_without_a_result": 0, "barrier_standard_error_eV": 0.27, "barrier_standard_error_is": "from the 0.27 eV by which such a contact's cells usually scatter", "chemical_potentials_against_the_elements_eV": {"B": -1.32, "N": -1.32, "Mo": -0.13, "Ga": -0.38}, "cells": [{"contact_face": "(110)", "contact_strains_percent": [3.5, 3.5], "area_angstrom2": 36.9, "formula": "B60Ga8Mo26N60", "electron_barrier_eV": 3.36, "hole_barrier_eV": 2.42, "interface_energy_J_per_m2": 4.24, "k_mesh": [6, 4, 1], "largest_force_eV_per_angstrom": 0.219, "relaxation_settled": true, "thickest_mixed_layer_angstrom": 0.0, "contact_atoms": 34, "contact_atoms_over_3.6_angstrom_from_the_semiconductors": 22, "structure_from_the_learned_potential": {"lattice_angstrom": [[5.11, 0.0, 0.0], [0.0, 7.227, 0.0], [-0.004, 3.63, 34.19]], "species": ["Mo", "Mo", "Ga", "Ga", "Mo", "Mo", "Mo", "Mo", "N", "B", "B", "N", "N", "B", "B", "N", "B", "B", "N", "N", "N", "N", "B", "B", "N", "N", "B", "B", "B", "N", "B", "N", "B", "B", "N", "N", "N", "N", "B", "B", "B", "N", "B", "B", "N", "B", "N", "N", "N", "N", "N", "N", "B", "B", "B", "B", "N", "N", "N", "N", "B", "B", "B", "B", "N", "N", "N", "N", "B", "B", "B", "B", "N", "N", "N", "N", "B", "B", "B", "B", "N", "N", "N", "N", "B", "B", "B", "B", "N", "N", "N", "N", "B", "B", "B", "B", "N", "B", "B", "N", "N", "N", "B", "B", "N", "N", "B", "N", "B", "B", "B", "N", "B", "B", "N", "N", "N", "N", "B", "B", "N", "B", "B", "N", "N", "B", "B", "N", "Mo", "Mo", "Mo", "Mo", "Ga", "Ga", "Mo", "Mo", "Mo", "Mo", "Mo", "Mo", "Ga", "Ga", "Mo", "Mo", "Mo", "Mo", "Mo", "Mo", "Ga", "Ga", "Mo", "Mo", "Mo", "Mo"], "cartesian_positions_angstrom": [[0.0, 0.552, -13.557], [2.557, 5.894, -13.406], [2.553, 1.508, -12.67], [0.007, 4.92, -12.559], [5.107, 2.276, -11.65], [2.575, 3.977, -11.599], [3.842, 6.918, -11.212], [1.278, 6.915, -11.21], [2.554, 2.677, -9.614], [1.278, 1.835, -9.565], [3.833, 1.833, -9.563], [5.111, 2.637, -9.542], [5.108, 6.282, -9.51], [1.307, 5.457, -9.477], [3.801, 5.45, -9.481], [2.554, 6.344, -9.47], [2.557, 3.562, -8.339], [5.113, 3.587, -8.331], [1.288, 4.472, -8.331], [3.824, 4.471, -8.324], [1.277, 0.892, -8.29], [3.829, 0.888, -8.287], [5.11, 0.012, -8.266], [2.553, 0.029, -8.244], [2.558, 2.701, -7.031], [5.107, 2.7, -7.021], [1.279, 1.808, -7.008], [3.836, 5.418, -7.007], [3.833, 1.803, -7.007], [5.116, 6.319, -7.015], [1.279, 5.41, -7.008], [2.552, 6.318, -7.005], [-0.0, 3.608, -5.75], [2.556, 3.605, -5.75], [3.833, 4.507, -5.755], [1.276, 4.508, -5.75], [3.831, 0.898, -5.739], [1.272, 0.906, -5.738], [5.111, -0.001, -5.732], [2.55, 0.001, -5.729], [3.835, 1.808, -4.467], [5.108, 2.711, -4.475], [1.278, 5.415, -4.468], [3.834, 5.415, -4.473], [5.111, 6.317, -4.467], [1.277, 1.813, -4.465], [2.558, 2.708, -4.472], [2.554, 6.319, -4.465], [3.832, 4.517, -3.194], [3.832, 0.903, -3.194], [1.278, 4.517, -3.194], [1.278, 0.903, -3.194], [0.0, 0.0, -3.194], [0.0, 3.613, -3.194], [2.555, 0.0, -3.194], [2.555, 3.613, -3.194], [0.0, 6.323, -1.916], [0.0, 2.71, -1.916], [2.555, 6.323, -1.916], [2.555, 2.71, -1.916], [1.278, 1.807, -1.916], [1.278, 5.42, -1.916], [3.832, 1.807, -1.916], [3.832, 5.42, -1.916], [1.278, 0.903, -0.639], [1.278, 4.517, -0.639], [3.832, 0.903, -0.639], [3.832, 4.517, -0.639], [2.555, 3.613, -0.639], [2.555, 7.227, -0.639], [5.11, 3.613, -0.639], [5.11, 7.227, -0.639], [2.555, 2.71, 0.639], [2.555, 6.323, 0.639], [0.0, 2.71, 0.639], [0.0, 6.323, 0.639], [3.832, 5.42, 0.639], [3.832, 1.807, 0.639], [1.278, 5.42, 0.639], [1.278, 1.807, 0.639], [3.832, 4.517, 1.916], [3.832, 0.903, 1.916], [1.278, 4.517, 1.916], [1.278, 0.903, 1.916], [0.0, 0.0, 1.916], [0.0, 3.613, 1.916], [2.555, 0.0, 1.916], [2.555, 3.613, 1.916], [0.0, 6.323, 3.194], [0.0, 2.71, 3.194], [2.555, 6.323, 3.194], [2.555, 2.71, 3.194], [1.278, 1.807, 3.194], [1.278, 5.42, 3.194], [3.832, 1.807, 3.194], [3.832, 5.42, 3.194], [3.832, 4.517, 4.473], [-0.001, 3.612, 4.458], [2.554, 3.617, 4.461], [1.274, 4.516, 4.474], [1.281, 0.896, 4.479], [3.835, 0.896, 4.48], [2.56, -0.002, 4.466], [0.004, -0.004, 4.474], [5.109, 2.71, 5.73], [2.555, 2.71, 5.739], [1.276, 1.808, 5.736], [2.553, 6.342, 5.75], [3.835, 1.806, 5.737], [3.827, 5.441, 5.735], [1.283, 5.438, 5.738], [5.11, 6.326, 5.756], [5.102, 3.66, 6.958], [2.551, 3.636, 6.99], [3.826, 4.523, 7.01], [1.27, 4.516, 7.014], [3.84, 0.873, 7.056], [1.264, 0.877, 7.056], [5.11, 7.194, 7.06], [2.552, -0.003, 7.061], [5.106, 2.752, 8.185], [1.241, 1.858, 8.206], [3.862, 1.858, 8.203], [2.552, 2.681, 8.234], [2.554, 6.278, 8.27], [3.824, 5.465, 8.287], [1.282, 5.467, 8.286], [5.107, 6.3, 8.33], [3.828, 3.327, 9.929], [1.279, 3.322, 9.932], [5.123, 0.399, 10.312], [2.552, 5.906, 10.37], [2.56, 1.321, 11.274], [0.0, 5.15, 11.381], [5.112, 2.299, 12.127], [2.556, 4.18, 12.274], [3.819, 6.86, 13.015], [1.293, 6.858, 13.015], [5.112, 4.104, 13.936], [2.556, 2.343, 13.912], [5.114, 1.409, 14.729], [2.557, 5.074, 14.785], [5.11, 5.956, 15.57], [2.559, 0.522, 15.594], [3.832, 3.218, 16.453], [1.277, 3.218, 16.453], [5.111, 0.523, 17.315], [2.556, 5.957, 17.339], [5.113, 5.074, 18.123], [2.556, 1.41, 18.183], [5.109, 2.345, 18.996], [2.557, 4.101, 18.969], [3.844, 6.856, 19.895], [1.263, 6.858, 19.894]]}, "structure_relaxed_in_r2scan": {"lattice_angstrom": [[5.11, 0.0, 0.0], [0.0, 7.227, 0.0], [-0.0, 3.624, 34.161]], "species": ["Mo", "Mo", "Ga", "Ga", "Mo", "Mo", "Mo", "Mo", "N", "B", "B", "N", "N", "B", "B", "N", "B", "B", "N", "N", "N", "N", "B", "B", "N", "N", "B", "B", "B", "N", "B", "N", "B", "B", "N", "N", "N", "N", "B", "B", "B", "N", "B", "B", "N", "B", "N", "N", "N", "N", "N", "N", "B", "B", "B", "B", "N", "N", "N", "N", "B", "B", "B", "B", "N", "N", "N", "N", "B", "B", "B", "B", "N", "N", "N", "N", "B", "B", "B", "B", "N", "N", "N", "N", "B", "B", "B", "B", "N", "N", "N", "N", "B", "B", "B", "B", "N", "B", "B", "N", "N", "N", "B", "B", "N", "N", "B", "N", "B", "B", "B", "N", "B", "B", "N", "N", "N", "N", "B", "B", "N", "B", "B", "N", "N", "B", "B", "N", "Mo", "Mo", "Mo", "Mo", "Ga", "Ga", "Mo", "Mo", "Mo", "Mo", "Mo", "Mo", "Ga", "Ga", "Mo", "Mo", "Mo", "Mo", "Mo", "Mo", "Ga", "Ga", "Mo", "Mo", "Mo", "Mo"], "cartesian_positions_angstrom": [[-0.001, 0.494, -13.512], [2.555, 5.82, -13.401], [2.553, 1.433, -12.68], [0.0, 4.87, -12.548], [5.106, 2.29, -11.679], [2.557, 3.911, -11.675], [3.86, 6.862, -11.225], [1.25, 6.86, -11.226], [2.555, 2.706, -9.596], [1.281, 1.874, -9.564], [3.829, 1.874, -9.564], [5.11, 2.663, -9.56], [5.11, 6.274, -9.506], [1.308, 5.45, -9.474], [3.802, 5.45, -9.474], [2.556, 6.341, -9.456], [2.554, 3.587, -8.338], [5.11, 3.608, -8.352], [1.282, 4.488, -8.316], [3.827, 4.488, -8.316], [1.279, 0.899, -8.305], [3.833, 0.9, -8.306], [5.111, 0.018, -8.291], [2.556, 0.034, -8.264], [2.559, 2.705, -7.028], [5.109, 2.717, -7.03], [1.274, 1.82, -7.03], [3.829, 5.417, -7.012], [3.839, 1.814, -7.026], [5.107, 6.318, -7.016], [1.277, 5.419, -7.014], [2.554, 6.321, -6.998], [-0.002, 3.611, -5.752], [2.554, 3.604, -5.752], [3.829, 4.51, -5.746], [1.278, 4.509, -5.749], [3.836, 0.902, -5.743], [1.274, 0.902, -5.753], [5.11, -0.004, -5.74], [2.555, 0.002, -5.736], [3.836, 1.807, -4.47], [5.114, 2.711, -4.471], [1.276, 5.417, -4.47], [3.831, 5.419, -4.469], [5.11, 6.32, -4.465], [1.276, 1.802, -4.475], [2.554, 2.708, -4.469], [2.553, 6.322, -4.464], [3.832, 4.517, -3.194], [3.832, 0.903, -3.194], [1.278, 4.517, -3.194], [1.278, 0.903, -3.194], [0.0, 0.0, -3.194], [0.0, 3.613, -3.194], [2.555, 0.0, -3.194], [2.555, 3.613, -3.194], [0.0, 6.323, -1.916], [0.0, 2.71, -1.916], [2.555, 6.323, -1.916], [2.555, 2.71, -1.916], [1.278, 1.807, -1.916], [1.278, 5.42, -1.916], [3.832, 1.807, -1.916], [3.832, 5.42, -1.916], [1.278, 0.903, -0.639], [1.278, 4.517, -0.639], [3.832, 0.903, -0.639], [3.832, 4.517, -0.639], [2.555, 3.613, -0.639], [2.555, 7.227, -0.639], [5.11, 3.613, -0.639], [5.11, 7.227, -0.639], [2.555, 2.71, 0.639], [2.555, 6.323, 0.639], [0.0, 2.71, 0.639], [0.0, 6.323, 0.639], [3.832, 5.42, 0.639], [3.832, 1.807, 0.639], [1.278, 5.42, 0.639], [1.278, 1.807, 0.639], [3.832, 4.517, 1.916], [3.832, 0.903, 1.916], [1.278, 4.517, 1.916], [1.278, 0.903, 1.916], [0.0, 0.0, 1.916], [0.0, 3.613, 1.916], [2.555, 0.0, 1.916], [2.555, 3.613, 1.916], [0.0, 6.323, 3.194], [0.0, 2.71, 3.194], [2.555, 6.323, 3.194], [2.555, 2.71, 3.194], [1.278, 1.807, 3.194], [1.278, 5.42, 3.194], [3.832, 1.807, 3.194], [3.832, 5.42, 3.194], [3.832, 4.516, 4.469], [0.001, 3.612, 4.464], [2.557, 3.612, 4.468], [1.28, 4.515, 4.468], [1.274, 0.895, 4.468], [3.832, 0.897, 4.469], [2.554, -0.005, 4.476], [-0.003, -0.008, 4.477], [5.112, 2.704, 5.725], [2.555, 2.706, 5.742], [1.279, 1.802, 5.736], [2.551, 6.327, 5.754], [3.833, 1.804, 5.737], [3.825, 5.428, 5.751], [1.278, 5.427, 5.751], [5.107, 6.317, 5.75], [5.111, 3.648, 6.988], [2.557, 3.636, 7.014], [3.836, 4.517, 7.032], [1.277, 4.516, 7.032], [3.837, 0.878, 7.041], [1.27, 0.876, 7.041], [5.108, 7.2, 7.058], [2.554, -0.003, 7.072], [5.11, 2.73, 8.18], [1.248, 1.839, 8.199], [3.861, 1.84, 8.199], [2.555, 2.667, 8.229], [2.554, 6.28, 8.28], [3.835, 5.492, 8.289], [1.273, 5.491, 8.288], [5.11, 6.322, 8.318], [3.805, 3.255, 9.948], [1.305, 3.256, 9.948], [5.11, 0.306, 10.396], [2.554, 5.91, 10.401], [2.555, 1.265, 11.27], [-0.0, 5.055, 11.401], [5.11, 2.217, 12.123], [2.555, 4.117, 12.234], [3.817, 6.786, 13.015], [1.292, 6.787, 13.015], [5.11, 4.035, 13.924], [2.555, 2.291, 13.883], [5.11, 1.356, 14.727], [2.555, 4.986, 14.779], [5.11, 5.904, 15.552], [2.555, 0.448, 15.568], [3.832, 3.149, 16.441], [1.277, 3.149, 16.441], [5.11, 0.448, 17.314], [2.555, 5.904, 17.33], [5.11, 4.987, 18.103], [2.555, 1.356, 18.155], [5.11, 2.292, 18.999], [2.555, 4.037, 18.958], [3.848, 6.789, 19.867], [1.262, 6.788, 19.867]]}}], "notes_on_the_results": {"notes": ["the search could add or remove atoms at the chemical potentials given, as if from a reservoir, and the interface energy includes what that gained; had the two crystals been their only source, with pure elements left over, the same cells would give 4.29 J/m², or less if those elements reacted in turn"]}, "run_times": ["structure search with the learned potential PET-MAD (154 atoms): 1,323 s on 16 vCPUs (AMD EPYC).", "r²SCAN relaxation in our DFT code (154 atoms): 304 s on 16 vCPUs (Intel Xeon).", "r²SCAN single point in our DFT code (154 atoms): 368 s on 16 vCPUs (AMD EPYC)."]}